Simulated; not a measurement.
{"formula": "Y2Au2Sn", "space_group": "P4_2/mnm", "property": "electric field gradients and quadrupole couplings", "method": {"name": "r²SCAN", "program": "dft", "known_error": "These runs use's own PAW data, which differ from the ground state's."}, "notes": ["The gradients are for atoms at rest. Vzz is the tensor's principal value of largest size. A coupling is the size of eQVzz/h, for the isotope's tabulated quadrupole moment Q (Stone, IAEA, INDC(NDS)-0833, 2021). A site's number counts its element's sites in the structure's order.", "Spin–orbit coupling is left out, which can move the gradients at and beside Au and Sn. In our tests it moved some heavy elements' by next to nothing, and Bi's in Bi₂Se₃ by over half."], "caution": "Some of these results are doubtful; see the notes after them.", "values": {"sites": {"Y1": {"Vzz_1e21_V_per_m2": -5.7, "asymmetry": 0.99}, "Y2": {"Vzz_1e21_V_per_m2": -6.63, "asymmetry": 0.76}, "Au": {"Vzz_1e21_V_per_m2": -10.5, "asymmetry": 0.15, "Vzz_axis": "at right angles to c (towards a neighbouring Au)", "isotope": "197Au", "quadrupole_coupling_size_MHz": 139, "highest_NQR_line_MHz": 69.5}, "Sn": {"Vzz_1e21_V_per_m2": 3.99, "asymmetry": 0.0}}}, "structure": {"cell": {"a": 7.863, "c": 7.554}, "sites": [["Y", "4f", 0.1611, 0.1611, 0], ["Y", "4g", 0.3192, 0.6808, 0], ["Au", "8j", 0.3729, 0.3729, 0.2285], ["Sn", "4d", 0, 0.5, 0.25]], "relaxed_in": "r²SCAN", "starting_structure": "a calculated one from the Materials Project"}, "ground_state": {"method": "r²SCAN", "program": "dft", "energy_above_hull_meV_per_atom": 40, "magnetic_order": "none"}, "notes_on_the_results": {"notes": ["Among the atoms of Au, Vzz lies along 4 different directions.", "By Löwdin's projections in the DFT code, Au's d orbitals hold 9.58 electrons, and dxy + dx²−y² − (dxz + dyz)/2 − dz² is +0.01, with z along the axis of Vzz. These counts move charge from anions to cations, so they compare only between sites with like neighbours, and to about 0.03 electron. A positive imbalance makes Vzz more positive, but uneven p orbitals, which aren't counted, often outweigh it.", "The gradient at Au is less sure than the known error says. Those of linear gold(I) were 11 to 38% too small, and those of square-planar gold(III) up to 1.9 mm/s off, most of all where the measured one is near zero.", "At Y1, Y2 and Sn, a coarser mesh of k-points may change the gradient by up to a quarter, or by 0.04 × 10²¹ V/m² where it is small.", "Where the asymmetry is near 1, Vzz's sign and axis say little.", "The remaining notes are on the crystal's structure and ground state.", "Learned potentials relaxed some other structures of this formula and put them higher, and DFT didn't calculate them, so one may still be lower."]}, "run_times": {"this_property": ["r²SCAN single point with electric field gradients (20 atoms, 384 k-points): 2.1 min on 4 vCPUs (Intel Xeon).", "r²SCAN single point with electric field gradients on a coarser k-mesh as a check (20 atoms, 200 k-points): 2.2 min on 4 vCPUs (Intel Xeon).", "r²SCAN single point (20 atoms, 200 k-points): 32 s on 16 vCPUs (AMD EPYC).", "Together these used 26 vCPU-minutes."]}}